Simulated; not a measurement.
{"series": "Core levels of the products of the adsorption of HCOOH on β-Ga₂O₃(010)", "what_changes": "how the surface is ended", "about": "These values are gathered from the members' own records, and the series may have further members that aren't given here. A pair of members is compared in the methods that have both. The methods disagree on it if two put it in opposite orders, each by more than any stated margin, and it's otherwise too close to tell if one is within that margin. Signs are counted likewise. A percentage is null where the mean size is within the margin. Agreement between methods doesn't show that they're right.", "quantities": [{"quantity": "O 1s binding energy from the clean face's vacuum level, in eV", "methods_and_checks": ["Plane-wave PAW DFT in VASP 6.6.1, as the difference of total energies with and without a core hole, corrected on a surface for the hole's periodic images. Each functional takes the same structure, which r²SCAN+rVV10 in our DFT code relaxed, mostly from a learned potential's proposal. Each element's binding energies are tied to one measured line, so the functionals' agreement on their size shows little, and it's their changes between members that test them. The runs have a frozen core, and on our test molecules r²SCAN's 2p shifts of Al, Si, P and S were on average 6 to 7% larger than all-electron PySCF's, by up to 0.6 eV, and some metals' were off by as large a share or more. A small shift whose initial- and final-state parts nearly cancel can be off by a larger one. A member with unlike atoms of an element gives the sort that its note names. Unless the quantity names an element, that atom can be of another element from one member to the next, as the one that binds comes first. Outside metals each face has its own zero, its vacuum level, so a change of binding energy between faces includes that of their potentials, and spectra wouldn't show it as it stands. Members can differ in their site and coverage, and their own records have the known errors."], "members": [{"member": "bare β-Ga₂O₃(010)", "note": "1s of O in CHO2, bonded to C, and to Ga of the surface; its sort is unchecked against measurements", "r²SCAN": 538.9, "HSE06": 538.88, "PBEsol": 538.91}, {"member": "hydroxylated β-Ga₂O₃(010), with 5.8 terminal OH and 5.8 bridging OH per nm²", "note": "1s of O in CHO2, bonded to C, and to Ga of the surface; its sort is unchecked against measurements", "r²SCAN": 537.2, "HSE06": 537.16, "PBEsol": 537.21}], "agreement": {"margin": 0.1, "all methods": {"on_each_member's_sign": {"agree": 2, "disagree": 0}, "on_each_pair's_order": {"agree": 1, "disagree": 0}}, "HSE06 against r²SCAN": {"on_each_member's_sign": {"agree": 2, "disagree": 0}, "on_each_pair's_order": {"agree": 1, "disagree": 0}, "mean_difference": -0.03, "mean_absolute_difference_as_percent_of_the_mean_size": 0.0, "mean_absolute_difference_in_changes_between_members_as_percent_of_their_mean_size": 1.2}, "PBEsol against r²SCAN": {"on_each_member's_sign": {"agree": 2, "disagree": 0}, "on_each_pair's_order": {"agree": 1, "disagree": 0}, "mean_difference": 0.01, "mean_absolute_difference_as_percent_of_the_mean_size": 0.0, "mean_absolute_difference_in_changes_between_members_as_percent_of_their_mean_size": 0.0}}}, {"quantity": "shift from free HCOOH's O bonded to C, in eV", "methods_and_checks": ["Plane-wave PAW DFT in VASP 6.6.1, as the difference of total energies with and without a core hole, corrected on a surface for the hole's periodic images. Each functional takes the same structure, which r²SCAN+rVV10 in our DFT code relaxed, mostly from a learned potential's proposal. Each element's binding energies are tied to one measured line, so the functionals' agreement on their size shows little, and it's their changes between members that test them. The runs have a frozen core, and on our test molecules r²SCAN's 2p shifts of Al, Si, P and S were on average 6 to 7% larger than all-electron PySCF's, by up to 0.6 eV, and some metals' were off by as large a share or more. A small shift whose initial- and final-state parts nearly cancel can be off by a larger one. A member with unlike atoms of an element gives the sort that its note names. Unless the quantity names an element, that atom can be of another element from one member to the next, as the one that binds comes first. Outside metals each face has its own zero, its vacuum level, so a change of binding energy between faces includes that of their potentials, and spectra wouldn't show it as it stands. Members can differ in their site and coverage, and their own records have the known errors."], "members": [{"member": "bare β-Ga₂O₃(010)", "note": "1s of O in CHO2, bonded to C, and to Ga of the surface; counted from free HCOOH's O bonded to C; its sort is unchecked against measurements", "r²SCAN": 0.02, "HSE06": 0.01, "PBEsol": -0.05}, {"member": "hydroxylated β-Ga₂O₃(010), with 5.8 terminal OH and 5.8 bridging OH per nm²", "note": "1s of O in CHO2, bonded to C, and to Ga of the surface; counted from free HCOOH's O bonded to C; its sort is unchecked against measurements", "r²SCAN": -1.68, "HSE06": -1.72, "PBEsol": -1.75}], "agreement": {"margin": 0.1, "all methods": {"on_each_member's_sign": {"agree": 1, "disagree": 0, "too_close_to_tell": 1}, "on_each_pair's_order": {"agree": 1, "disagree": 0}}, "HSE06 against r²SCAN": {"on_each_member's_sign": {"agree": 1, "disagree": 0, "too_close_to_tell": 1}, "on_each_pair's_order": {"agree": 1, "disagree": 0}, "mean_difference": -0.025, "mean_absolute_difference_as_percent_of_the_mean_size": 2.9, "mean_absolute_difference_in_changes_between_members_as_percent_of_their_mean_size": 1.8}, "PBEsol against r²SCAN": {"on_each_member's_sign": {"agree": 1, "disagree": 0, "too_close_to_tell": 1}, "on_each_pair's_order": {"agree": 1, "disagree": 0}, "mean_difference": -0.07, "mean_absolute_difference_as_percent_of_the_mean_size": 8.2, "mean_absolute_difference_in_changes_between_members_as_percent_of_their_mean_size": 0.0}}}, {"quantity": "C 1s binding energy from the clean face's vacuum level, in eV", "methods_and_checks": ["Plane-wave PAW DFT in VASP 6.6.1, as the difference of total energies with and without a core hole, corrected on a surface for the hole's periodic images. Each functional takes the same structure, which r²SCAN+rVV10 in our DFT code relaxed, mostly from a learned potential's proposal. Each element's binding energies are tied to one measured line, so the functionals' agreement on their size shows little, and it's their changes between members that test them. The runs have a frozen core, and on our test molecules r²SCAN's 2p shifts of Al, Si, P and S were on average 6 to 7% larger than all-electron PySCF's, by up to 0.6 eV, and some metals' were off by as large a share or more. A small shift whose initial- and final-state parts nearly cancel can be off by a larger one. A member with unlike atoms of an element gives the sort that its note names. Unless the quantity names an element, that atom can be of another element from one member to the next, as the one that binds comes first. Outside metals each face has its own zero, its vacuum level, so a change of binding energy between faces includes that of their potentials, and spectra wouldn't show it as it stands. Members can differ in their site and coverage, and their own records have the known errors."], "members": [{"member": "bare β-Ga₂O₃(010)", "note": "1s of C in CHO2, bonded to H and 2 O; its own record has a doubt; its sort is unchecked against measurements. Its energy was slow to settle, probably as electrons drifted into a level that the hole pulls down, so every functional's value may include some or all of that transfer.", "HSE06": 295.49, "PBEsol": 294.84}, {"member": "hydroxylated β-Ga₂O₃(010), with 5.8 terminal OH and 5.8 bridging OH per nm²", "note": "1s of C in CHO2, bonded to H and 2 O; its own record has a doubt; its sort is unchecked against measurements. Its energy was slow to settle, probably as electrons drifted into a level that the hole pulls down, so every functional's value may include some or all of that transfer.", "r²SCAN": 293.78, "HSE06": 294.03, "PBEsol": 293.54}]}, {"quantity": "shift from free HCOOH's C bonded to H and 2 O, in eV", "methods_and_checks": ["Plane-wave PAW DFT in VASP 6.6.1, as the difference of total energies with and without a core hole, corrected on a surface for the hole's periodic images. Each functional takes the same structure, which r²SCAN+rVV10 in our DFT code relaxed, mostly from a learned potential's proposal. Each element's binding energies are tied to one measured line, so the functionals' agreement on their size shows little, and it's their changes between members that test them. The runs have a frozen core, and on our test molecules r²SCAN's 2p shifts of Al, Si, P and S were on average 6 to 7% larger than all-electron PySCF's, by up to 0.6 eV, and some metals' were off by as large a share or more. A small shift whose initial- and final-state parts nearly cancel can be off by a larger one. A member with unlike atoms of an element gives the sort that its note names. Unless the quantity names an element, that atom can be of another element from one member to the next, as the one that binds comes first. Outside metals each face has its own zero, its vacuum level, so a change of binding energy between faces includes that of their potentials, and spectra wouldn't show it as it stands. Members can differ in their site and coverage, and their own records have the known errors."], "members": [{"member": "bare β-Ga₂O₃(010)", "note": "1s of C in CHO2, bonded to H and 2 O; counted from free HCOOH's C bonded to H and 2 O; its own record has a doubt; its sort is unchecked against measurements. Its energy was slow to settle, probably as electrons drifted into a level that the hole pulls down, so every functional's value may include some or all of that transfer.", "HSE06": -0.42, "PBEsol": -0.75}, {"member": "hydroxylated β-Ga₂O₃(010), with 5.8 terminal OH and 5.8 bridging OH per nm²", "note": "1s of C in CHO2, bonded to H and 2 O; counted from free HCOOH's C bonded to H and 2 O; its own record has a doubt; its sort is unchecked against measurements. Its energy was slow to settle, probably as electrons drifted into a level that the hole pulls down, so every functional's value may include some or all of that transfer.", "r²SCAN": -1.95, "HSE06": -1.88, "PBEsol": -2.04}]}, {"quantity": "shift from the substrate's own line, of a surface atom that the species has changed, in eV", "methods_and_checks": ["Plane-wave PAW DFT in VASP 6.6.1, as the difference of total energies with and without a core hole, corrected on a surface for the hole's periodic images. Each functional takes the same structure, which r²SCAN+rVV10 in our DFT code relaxed, mostly from a learned potential's proposal. Each element's binding energies are tied to one measured line, so the functionals' agreement on their size shows little, and it's their changes between members that test them. The runs have a frozen core, and on our test molecules r²SCAN's 2p shifts of Al, Si, P and S were on average 6 to 7% larger than all-electron PySCF's, by up to 0.6 eV, and some metals' were off by as large a share or more. A small shift whose initial- and final-state parts nearly cancel can be off by a larger one. A member with unlike atoms of an element gives the sort that its note names. Unless the quantity names an element, that atom can be of another element from one member to the next, as the one that binds comes first. Outside metals each face has its own zero, its vacuum level, so a change of binding energy between faces includes that of their potentials, and spectra wouldn't show it as it stands. Members can differ in their site and coverage, and their own records have the known errors."], "members": [{"member": "bare β-Ga₂O₃(010)", "note": "2p3/2 of surface Ga bonded to 3 O, and to O of the species; the mean of 1 at -0.07 and 1 at 0.83 in r²SCAN; its sort is unchecked against measurements", "r²SCAN": 0.38, "HSE06": 0.37, "PBEsol": 0.41}, {"member": "hydroxylated β-Ga₂O₃(010), with 5.8 terminal OH and 5.8 bridging OH per nm²", "note": "2p3/2 of surface Ga bonded to 5 O, and to O of the species; its sort is unchecked against measurements", "r²SCAN": -0.02, "HSE06": -0.03, "PBEsol": 0.0}], "agreement": {"margin": 0.1, "all methods": {"on_each_member's_sign": {"agree": 1, "disagree": 0, "too_close_to_tell": 1}, "on_each_pair's_order": {"agree": 1, "disagree": 0}}, "HSE06 against r²SCAN": {"on_each_member's_sign": {"agree": 1, "disagree": 0, "too_close_to_tell": 1}, "on_each_pair's_order": {"agree": 1, "disagree": 0}, "mean_difference": -0.01, "mean_absolute_difference_as_percent_of_the_mean_size": 5.0, "mean_absolute_difference_in_changes_between_members_as_percent_of_their_mean_size": 0.0}, "PBEsol against r²SCAN": {"on_each_member's_sign": {"agree": 1, "disagree": 0, "too_close_to_tell": 1}, "on_each_pair's_order": {"agree": 1, "disagree": 0}, "mean_difference": 0.025, "mean_absolute_difference_as_percent_of_the_mean_size": 12.5, "mean_absolute_difference_in_changes_between_members_as_percent_of_their_mean_size": 2.5}}}]}